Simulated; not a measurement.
{"material": "amorphous SiO₂/largely crystalline HfO₂ with an oxide layer of 50% Ac and 50% Zr", "family": "dipole layers between amorphous silica and largely crystalline hafnia", "design": {"dopant": "Zr", "codopant": "Ac", "share": 50}, "added_cations_1e14_per_cm2": {"Ac": 3.63, "Zr": 3.63}, "method": "Learned potentials made this structure. NEP89 quenched the two films, and PET-MAD relaxed them, and then, with every mass set to 25 u, melted the middle of the stack at 5000 K, held it at 3200 K for 4.5 ps, cooled it to 1400 K in 9 ps and then to 100 K, and relaxed it. r²SCAN at 500 eV (PAW, Γ point, dipole correction) then relaxed it for up to 12 steps, towards 0.12 eV/Å. Atoms tagged 0 stayed where the potentials put them, and those tagged 2 moved as one body. The undoped stacks' and crystalline oxides' values were calculated beforehand in the DFT code, with the same PAW files. A threshold shift is the vacuum step of a blank, which is the same stack with a layer of HfO₂, less this stack's.", "check_against_measurements": "This method missed its check: for six elements, differences between mean shifts were 0.32 V off, where 0.25 was allowed and predicting no change gives 0.44. That supports a large change's direction, and not its size. The other quantities are unchecked. No measured shift was compared for Ac. No measured shift was compared for Zr.", "limits": "There is no silicon channel, gate metal or fixed charge, and the layer was put at the interface by hand. The potentials have no explicit long-range electrostatics. PET-MAD's energies favour large dipoles more than r²SCAN's do, so it probably exaggerates differences between layers. The slab's free faces can set its gap. The melt's height is fixed by an assumed volume for each oxide, which the added thickness mostly repeats.", "note": "This is one small glass. Its step scatters from glass to glass by 0.6 to 1.2 V, depending on the layer, so only the mean of many is a prediction. A state's shares are as the DFT code divides it among the atoms, and another division would give other shares.", "zero_of_the_shifts": "The blank only adds HfO₂ to HfO₂, which should shift nothing, yet its vacuum step lies 0.26 ± 0.05 V from that of the stack with no layer, for an unknown cause. So the zero of these shifts is unsure by about that much, and those from the blank were mostly more negative than the measured ones.", "threshold_shift_of_all_cells_V": {"mean": -0.488, "standard_error": 0.071, "cells": 126, "mean_from_the_stack_with_no_layer": -0.225}, "r2SCAN": {"vacuum_step_hafnia_less_silica_eV": -0.682, "slab_gap_eV": 3.795, "highest_filled_state_shares": {"O": 0.96, "Si": 0.0, "Hf": 0.01, "Ac": 0.02, "Zr": 0.01}, "lowest_empty_state_shares": {"O": 0.39, "Si": 0.0, "Hf": 0.58, "Ac": 0.0, "Zr": 0.02}, "threshold_shift_V": -0.818, "largest_force_left_eV_per_angstrom": 0.08, "dopants": {"Ac": {"effective_coordination_number": 6.12, "oxygen_bond_angstrom": 2.6, "share_of_its_oxygens_on_Si": 0.33, "share_of_its_oxygens_on_Hf": 0.62}, "Zr": {"effective_coordination_number": 4.88, "oxygen_bond_angstrom": 2.081, "share_of_its_oxygens_on_Si": 0.26, "share_of_its_oxygens_on_Hf": 0.74}}, "Si_O_Si_bridges": 42, "oxygens_on_one_Si": 11, "O_O_bonds": 0}, "structure_from_the_learned_potentials": {"cell_angstrom": [10.5, 10.5, 29.0], "elements": "O Si O O O O Si O O O Si O O O Si O O Si O Si O Si O O O Si O Si Si O Si Si O O O O Si O O O O O Si O O O O O Si Si Si Si O O O O O O O O Si O O Si Si Si O O Si O Si O O Hf O Hf Hf Hf Hf O Hf O Hf Hf O O Hf O Hf O Hf O Hf O O Hf O O O Hf O Hf O O O O O O O O O O Hf O O O O O O O O O O O Hf Hf Hf O Hf O O Hf O O O O Hf O Hf O Hf O O O O O Ac Ac O O O O Zr O Ac Zr O Ac Zr O Zr O O O O O", "tags": "0101000010011010010001010111010000100011110111101101010110111110100100111122112212211212121122221111122122211221212221111222122111121211122221211111111111111111111111", "positions_angstrom": [[2.121, 7.28, 5.007], [6.417, 8.518, 9.719], [10.264, 1.556, 7.742], [4.611, 2.283, 13.174], [2.691, 8.242, 7.496], [8.355, 8.876, 6.561], [4.831, 10.38, 5.89], [0.05, 10.174, 5.781], [0.311, 7.316, 15.432], [6.27, 8.581, 8.129], [0.687, 0.964, 6.518], [2.47, 9.168, 11.036], [1.41, 2.49, 9.737], [10.127, 7.461, 5.378], [1.682, 7.768, 11.143], [0.096, 8.623, 7.794], [5.405, 4.219, 6.157], [6.116, 5.557, 9.79], [1.073, 3.748, 7.347], [0.381, 2.865, 8.501], [3.674, 9.359, 5.312], [8.325, 3.307, 10.285], [3.021, 3.514, 5.484], [6.872, 6.983, 10.034], [0.8, 4.905, 5.023], [4.753, 3.58, 14.177], [0.339, 8.143, 11.937], [5.349, 0.833, 13.112], [0.868, 6.426, 5.59], [6.347, 3.585, 14.455], [1.425, 3.586, 5.771], [3.498, 0.993, 8.113], [4.831, 1.484, 5.416], [4.603, 10.494, 7.483], [7.416, 9.612, 10.353], [6.742, 6.724, 6.4], [9.913, 8.779, 6.331], [4.023, 2.496, 7.715], [3.535, 0.665, 9.716], [2.832, 4.316, 10.888], [9.367, 10.491, 11.861], [7.106, 4.271, 9.758], [6.857, 8.356, 6.643], [5.042, 5.532, 11.023], [2.642, 6.674, 11.955], [9.64, 3.569, 9.308], [7.153, 6.228, 13.59], [1.055, 6.288, 7.209], [3.669, 5.388, 11.825], [6.025, 6.963, 14.525], [1.317, 7.613, 8.099], [10.096, 9.353, 12.83], [0.813, 2.128, 5.368], [0.688, 9.957, 13.854], [2.126, 0.716, 7.261], [4.264, 10.476, 12.236], [1.239, 2.89, 12.535], [6.137, 9.443, 5.647], [8.011, 1.697, 10.252], [1.415, 7.202, 9.655], [3.853, 9.934, 10.764], [8.537, 3.71, 11.815], [3.921, 4.747, 13.299], [5.452, 5.758, 6.77], [7.918, 0.388, 11.234], [3.242, 7.932, 5.979], [4.287, 6.706, 6.163], [4.927, 8.852, 10.273], [4.372, 2.923, 6.172], [5.309, 5.519, 8.377], [1.774, 3.174, 11.125], [6.982, 7.977, 15.493], [4.315, 5.021, 20.375], [9.354, 1.799, 20.047], [2.548, 3.457, 21.972], [4.298, 4.871, 22.458], [4.265, 5.387, 17.031], [9.842, 9.148, 19.482], [4.298, 10.118, 22.471], [6.052, 5.983, 22.178], [4.055, 9.061, 18.57], [9.547, 3.453, 21.976], [0.798, 4.869, 22.458], [8.151, 4.288, 13.668], [4.657, 2.107, 20.044], [2.548, 0.731, 22.175], [1.034, 7.057, 17.281], [4.297, 8.744, 23.943], [9.499, 5.808, 19.717], [7.794, 3.496, 23.931], [2.518, 6.544, 20.019], [7.913, 0.524, 16.215], [9.549, 2.202, 23.56], [2.547, 8.705, 21.988], [4.294, 3.499, 23.929], [0.799, 10.117, 22.471], [10.303, 5.589, 17.86], [9.609, 0.659, 18.506], [9.423, 3.617, 19.046], [2.694, 1.315, 19.96], [9.234, 2.956, 14.691], [7.8, 4.869, 22.461], [0.797, 6.303, 23.989], [8.012, 10.39, 20.379], [4.298, 1.06, 23.988], [6.045, 3.459, 21.974], [6.045, 8.706, 21.988], [0.892, 2.273, 19.974], [7.288, 2.262, 19.553], [0.798, 1.059, 23.99], [0.801, 3.498, 23.929], [2.449, 5.332, 18.378], [2.548, 7.45, 23.567], [4.248, 7.632, 20.191], [7.803, 6.303, 23.992], [9.548, 0.726, 22.18], [6.05, 0.731, 22.178], [0.846, 5.006, 20.38], [10.474, 8.841, 17.574], [5.434, 6.529, 18.192], [2.523, 7.866, 18.389], [9.549, 5.981, 22.174], [9.546, 8.702, 21.987], [4.298, 6.304, 23.987], [5.764, 3.756, 19.777], [7.796, 10.116, 22.473], [6.048, 2.207, 23.559], [7.45, 5.174, 20.223], [1.01, 3.756, 18.528], [0.54, 2.99, 16.729], [2.811, 0.185, 18.319], [2.549, 2.208, 23.557], [0.788, 10.204, 20.402], [2.547, 5.983, 22.173], [2.787, 2.68, 18.289], [4.268, 10.258, 20.349], [6.133, 0.549, 19.687], [7.798, 1.058, 23.993], [9.55, 7.449, 23.567], [0.798, 8.744, 23.943], [6.05, 7.452, 23.569], [5.542, 3.868, 17.789], [7.793, 8.743, 23.945], [4.391, 9.044, 16.572], [0.486, 7.357, 19.767], [8.909, 8.672, 13.664], [0.945, 4.204, 14.684], [7.889, 3.252, 16.832], [3.872, 3.404, 15.572], [6.158, 9.08, 18.851], [6.795, 0.759, 12.381], [4.895, 7.807, 13.778], [8.95, 6.976, 14.775], [5.387, 0.235, 14.625], [10.406, 0.444, 16.109], [6.237, 7.176, 19.869], [5.325, 5.853, 15.48], [2.964, 8.754, 14.64], [6.362, 9.85, 16.19], [5.464, 0.767, 17.665], [3.644, 1.558, 16.857], [8.365, 7.538, 19.575], [2.449, 0.636, 15.675], [8.333, 5.265, 15.769], [2.609, 6.32, 16.046], [9.793, 5.524, 13.595]]}, "structure_after_r2SCAN": {"cell_angstrom": [10.5, 10.5, 29.0], "elements": "O Si O O O O Si O O O Si O O O Si O O Si O Si O Si O O O Si O Si Si O Si Si O O O O Si O O O O O Si O O O O O Si Si Si Si O O O O O O O O Si O O Si Si Si O O Si O Si O O Hf O Hf Hf Hf Hf O Hf O Hf Hf O O Hf O Hf O Hf O Hf O O Hf O O O Hf O Hf O O O O O O O O O O Hf O O O O O O O O O O O Hf Hf Hf O Hf O O Hf O O O O Hf O Hf O Hf O O O O O Ac Ac O O O O Zr O Ac Zr O Ac Zr O Zr O O O O O", "tags": "0101000010011010010001010111010000100011110111101101010110111110100100111122112212211212121122221111122122211221212221111222122111121211122221211111111111111111111111", "positions_angstrom": [[2.121, 7.28, 5.007], [6.482, 8.543, 9.712], [10.264, 1.556, 7.742], [4.768, 2.43, 12.949], [2.691, 8.242, 7.496], [8.355, 8.876, 6.561], [4.831, 10.38, 5.89], [0.05, 10.174, 5.781], [0.524, 7.266, 15.14], [6.27, 8.581, 8.129], [0.687, 0.964, 6.518], [2.561, 9.162, 11.038], [1.393, 2.501, 9.741], [10.127, 7.461, 5.378], [1.69, 7.812, 11.114], [0.096, 8.623, 7.794], [5.405, 4.219, 6.157], [6.153, 5.6, 9.763], [1.073, 3.748, 7.347], [0.381, 2.865, 8.501], [3.674, 9.359, 5.312], [8.35, 3.333, 10.175], [3.021, 3.514, 5.484], [6.939, 7.006, 9.991], [0.8, 4.905, 5.023], [4.914, 3.716, 13.96], [0.324, 8.249, 11.822], [5.472, 0.964, 12.988], [0.868, 6.426, 5.59], [6.502, 3.8, 14.162], [1.425, 3.586, 5.771], [3.498, 0.993, 8.113], [4.831, 1.484, 5.416], [4.603, 10.494, 7.483], [7.538, 9.626, 10.248], [6.742, 6.724, 6.4], [9.913, 8.779, 6.331], [4.023, 2.496, 7.715], [3.539, 0.677, 9.704], [2.842, 4.396, 10.748], [9.48, 10.636, 11.648], [7.118, 4.308, 9.719], [6.857, 8.356, 6.643], [5.059, 5.627, 10.959], [2.615, 6.701, 11.923], [9.638, 3.641, 9.195], [7.366, 6.433, 13.305], [1.055, 6.288, 7.209], [3.671, 5.455, 11.709], [6.218, 7.177, 14.206], [1.317, 7.613, 8.099], [10.267, 9.588, 12.662], [0.813, 2.128, 5.368], [1.001, 10.211, 13.47], [2.126, 0.716, 7.261], [4.326, 10.582, 12.197], [1.369, 3.023, 12.534], [6.137, 9.443, 5.647], [8.019, 1.734, 10.047], [1.433, 7.215, 9.641], [3.914, 9.974, 10.758], [8.654, 3.66, 11.689], [3.94, 4.828, 13.17], [5.452, 5.758, 6.77], [7.999, 0.457, 11.066], [3.242, 7.932, 5.979], [4.287, 6.706, 6.163], [5.016, 8.923, 10.277], [4.372, 2.923, 6.172], [5.309, 5.519, 8.377], [1.821, 3.235, 11.09], [7.168, 8.145, 15.212], [4.592, 5.215, 20.075], [9.674, 1.972, 19.756], [2.845, 3.663, 21.661], [4.596, 5.077, 22.147], [4.528, 5.533, 16.718], [10.126, 9.361, 19.103], [4.595, 10.324, 22.16], [6.35, 6.189, 21.866], [4.31, 9.256, 18.301], [9.844, 3.66, 21.665], [1.095, 5.075, 22.147], [8.351, 4.43, 13.485], [4.955, 2.307, 19.792], [2.845, 0.937, 21.864], [1.276, 7.269, 17.012], [4.594, 8.951, 23.632], [9.798, 6.004, 19.398], [8.092, 3.702, 23.62], [2.868, 6.69, 19.694], [8.1, 0.716, 16.05], [9.846, 2.409, 23.249], [2.845, 8.911, 21.677], [4.592, 3.705, 23.618], [1.096, 10.323, 22.16], [10.61, 5.738, 17.551], [9.913, 0.907, 18.171], [9.731, 3.808, 18.793], [2.993, 1.521, 19.665], [9.406, 3.104, 14.505], [8.097, 5.075, 22.15], [1.095, 6.509, 23.678], [8.313, 10.58, 20.058], [4.596, 1.266, 23.677], [6.343, 3.665, 21.663], [6.343, 8.912, 21.677], [1.196, 2.471, 19.726], [7.572, 2.464, 19.273], [1.096, 1.265, 23.679], [1.098, 3.704, 23.618], [2.769, 5.477, 18.085], [2.846, 7.656, 23.256], [4.576, 7.819, 19.887], [8.101, 6.509, 23.68], [9.845, 0.932, 21.869], [6.348, 0.938, 21.866], [1.15, 5.232, 20.08], [10.742, 9.05, 17.194], [5.743, 6.653, 17.889], [2.831, 8.014, 18.101], [9.847, 6.187, 21.862], [9.844, 8.909, 21.675], [4.596, 6.51, 23.676], [6.046, 3.944, 19.47], [8.094, 10.323, 22.162], [6.346, 2.413, 23.247], [7.744, 5.391, 19.912], [1.315, 3.928, 18.25], [0.848, 3.201, 16.456], [3.058, 0.36, 18.057], [2.846, 2.414, 23.246], [1.029, 10.404, 20.094], [2.844, 6.189, 21.862], [3.093, 2.854, 18.034], [4.576, 10.453, 20.057], [6.422, 0.75, 19.379], [8.096, 1.264, 23.682], [9.847, 7.655, 23.256], [1.096, 8.95, 23.632], [6.347, 7.658, 23.258], [5.838, 4.037, 17.503], [8.091, 8.949, 23.634], [4.636, 9.228, 16.324], [0.758, 7.557, 19.37], [9.182, 9.09, 13.735], [1.185, 4.684, 14.541], [8.213, 3.39, 16.671], [4.108, 3.567, 15.39], [6.454, 9.277, 18.463], [6.882, 0.808, 12.21], [5.135, 8.034, 13.412], [9.119, 7.152, 14.483], [5.544, 0.471, 14.522], [10.594, 0.76, 15.654], [6.558, 7.358, 19.506], [5.492, 6.075, 15.146], [3.203, 9.004, 14.356], [6.617, 9.985, 16.036], [5.685, 0.968, 17.435], [3.888, 1.687, 16.57], [8.669, 7.742, 19.204], [2.67, 0.778, 15.414], [8.57, 5.47, 15.508], [2.854, 6.504, 15.786], [9.919, 5.72, 13.242]]}, "run_times": ["melt and quench of 2 cells with the learned potential PET-MAD, 64 runs (166 atoms): 3,029 to 5,940 s each on 4 vCPUs (AMD EPYC, Intel Xeon).", "r²SCAN relaxation, 128 runs (166 atoms): 300 to 3,095 s each on 16 vCPUs (AMD EPYC, Intel Xeon).", "HSE06 single point, 4 runs (166 atoms): 790 to 1,558 s each on 16 vCPUs (AMD EPYC, Intel Xeon)."]}